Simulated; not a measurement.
{"formula": "NH4Cl·NH3", "space_group": "Pca2_1", "property": "relaxed structure and formation energy", "method": {"name": "r²SCAN+rVV10", "program": "dft", "known_error": "On molecular and organic crystals with hydrogen in our tests, none with a Hubbard U, it put 14 formation energies 0.1 eV per atom below their measured enthalpies, and made volumes 5% too small, on average. Its competing phases and elements may have used any of our builds. Put on one zero, their energies agreed within 0.13 meV per atom in nine of ten, but about one magnetic run in fifty ended in another state."}, "notes": ["The hull is built from a list of measured and predicted phases of these elements, in the same method. Most of those were relaxed by a learned potential and then loosely by DFT, which in a few left the potential's cell as it was.", "The formation energy leaves out zero-point energy, which matters with so much hydrogen, and in our tests those of compounds rich in N–H bonds lay 0.06 to 0.19 eV per atom below their measured enthalpies.", "The cohesive energy is relative to free atoms, and not to free molecules.", "A label such as N1 counts that element's sites, in the structure's order.", "The formation energy is relative to N₂ molecules, H₂ molecules and Cl₂ molecules.", "Our list of phases has no other structure of this formula, so none was compared.", "In a crystal of molecules, the gap in r²SCAN+rVV10 was typically 35 to 45% narrower than by G₀W₀ in our tests."], "caution": "Some of these results are doubtful; see the notes after them.", "values": {"formation_energy_eV_per_atom": -0.559, "energy_above_hull_meV_per_atom": 10, "cohesive_energy_eV_per_atom": 3.28, "band_gap_eV": 5.23, "gap_is_direct": false, "least_direct_gap_eV": 5.25, "density_g_per_cm3": 0.94, "volume_Å3_per_atom": 12.51, "magnetic_order": "none", "dimensions_of_bonding": 0, "is_polar": true, "nearest_neighbours_Å": {"N–H": 1.02, "H–Cl": 2.19}, "neighbours": {"N1": "3 H at 1.02 Å", "N2": "4 H (3 at 1.03 and 1 at 1.08 Å)", "H1, H3 and H5": "1 N at 1.02 Å, facing 1 Cl at 2.45 to 2.46 Å (N–H···Cl 165 to 173°)", "H2, H4 and H6": "1 N at 1.03 Å, facing 1 Cl at 2.19 to 2.20 Å (N–H···Cl 176 to 180°)", "H7": "1 N at 1.08 Å, facing 1 N at 1.67 Å (N–H···N 178°)", "Cl": "3 H (1 at 2.19 and 2 at 2.20 Å)"}, "lowest_mixture_of_other_formulas": [{"formula": "NH4Cl", "space_group": "P-43m", "share_of_atoms": 0.6, "formation_energy_eV_per_atom": -0.706, "structure_is_from": "the Materials Project"}, {"formula": "NH3", "space_group": "P2_13", "share_of_atoms": 0.4, "formation_energy_eV_per_atom": -0.365, "structure_is_from": "the Materials Project"}], "energy_above_that_mixture_meV_per_atom": 10}, "structure": {"cell": {"a": 9.318, "b": 6.128, "c": 8.767}, "sites": [["N", "4a", 0.1779, 0.0484, 0], ["N", "4a", 0.1815, 0.4189, 0.4028], ["H", "4a", 0.0887, 0.0934, 0.0594], ["H", "4a", 0.0926, 0.3812, 0.3379], ["H", "4a", 0.1451, 0.9534, 0.9112], ["H", "4a", 0.1497, 0.5087, 0.4963], ["H", "4a", 0.2381, 0.9515, 0.0694], ["H", "4a", 0.2511, 0.5112, 0.338], ["H", "4a", 0.2349, 0.2713, 0.4403], ["Cl", "4a", 0.0962, 0.7014, 0.7001]], "relaxed_in": "r²SCAN+rVV10", "before_relaxation": {"source": "a calculated one from the Open Quantum Materials Database", "space_group": "Pca2_1", "cell": {"a": 8.632, "b": 6.098, "c": 8.321}, "sites": [["N", "4a", 0.148, 0.0645, 0], ["N", "4a", 0.1611, 0.3927, 0.4066], ["H", "4a", 0.0479, 0.1211, 0.0529], ["H", "4a", 0.0622, 0.3422, 0.3458], ["H", "4a", 0.1195, 0.9703, 0.9017], ["H", "4a", 0.1309, 0.4861, 0.5063], ["H", "4a", 0.2016, 0.96, 0.08], ["H", "4a", 0.2237, 0.4964, 0.3306], ["H", "4a", 0.237, 0.254, 0.4449], ["Cl", "4a", 0.1383, 0.7167, 0.7004]]}}, "notes_on_the_results": {"notes": ["DFT reaches this structure both by itself and after a learned potential has taken the relaxation's first steps. No distortion of lower symmetry was looked for, except any that an order of spins or orbitals brings, so the crystal may be unstable against one.", "The crystal's relaxation moved far from the starting structure.", "The strongest bonds, judged by their lengths, form separate NH₄ and NH₃ groups and single Cl atoms, and the shortest contact between those is N–H at 1.67 Å. Between atoms other than H it is N–N at 2.76 Å.", "The relaxed crystal is itself among the listed phases, one from OQMD.", "No moments survive from a start with parallel spins.", "The band gap is indirect, from a point near k = (0.04, 0.31, 0.45) to Γ. The least direct gap lies at Γ. Here k is in the reciprocal axes of the conventional cell."]}, "run_times": {"relaxation_and_ground_state": ["The learned potential PET-MAD, first guess at the structure, which DFT may not use (40 atoms): 25 s on 4 vCPUs (AMD EPYC).", "r²SCAN+rVV10 single point, 2 runs (40 atoms, 24 k-points, spin-polarised): 18 to 20 s each on 16 vCPUs (Intel Xeon).", "r²SCAN+rVV10 relaxation, 4 runs (40 atoms): from 8 s (16 k-points, 2 steps) to 28 s (16 k-points, 11 steps) on 16 vCPUs (Intel Xeon), summing to 79 s.", "r²SCAN+rVV10 single point with band energies, 2 runs (40 atoms, 24 k-points): 22 s (bands at 58 k-points) and 30 s (bands at 30 k-points) on 16 vCPUs (Intel Xeon).", "Together these used 47 vCPU-minutes."]}}